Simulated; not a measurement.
{"formula": "CsYSeS", "space_group": "P-3m1", "property": "relaxed structure and formation energy", "method": {"name": "r²SCAN+rVV10", "program": "dft"}, "notes": ["A learned potential took the relaxation's first steps, and DFT finished it. No distortion of lower symmetry was looked for, except any that an order of spins or orbitals brings, so the crystal may be unstable against one.", "The hull is built from a list of measured and predicted phases of these elements, in the same method. Most of those were relaxed by a learned potential and then loosely by DFT, which in a few left the potential's cell as it was.", "In our tests the cohesive energies of 22 transition metals missed by 0.4 eV per atom on average, and a compound carries its elements' errors in proportion.", "A label such as Y1 counts that element's sites, in the structure's order.", "Our list of phases has no other structure of this formula, so none was compared.", "The gap in r²SCAN+rVV10 is typically 20 to 30% too narrow, by our tests."], "structure": {"cell": {"a": 4.135, "c": 16.308}, "sites": [["Cs", "2d", "1/3", "2/3", 0.2428], ["Y", "1a", 0, 0, 0], ["Y", "1b", 0, 0, 0.5], ["Se", "2d", "1/3", "2/3", 0.5973], ["S", "2d", "1/3", "2/3", 0.9117]], "relaxed_in": "r²SCAN+rVV10", "before_relaxation": {"source": "a calculated one from the Open Quantum Materials Database", "space_group": "P-3m1", "cell": {"a": 4.181, "c": 16.403}, "sites": [["Cs", "2d", "1/3", "2/3", 0.2425], ["Y", "1a", 0, 0, 0], ["Y", "1b", 0, 0, 0.5], ["Se", "2d", "1/3", "2/3", 0.5972], ["S", "2d", "1/3", "2/3", 0.9123]]}}, "values": {"formation_energy_eV_per_atom": -2.109, "energy_above_hull_meV_per_atom": 4, "cohesive_energy_eV_per_atom": 4.83, "band_gap_eV": 2.06, "gap_is_direct": false, "least_direct_gap_eV": 2.83, "density_g_per_cm3": 4.58, "volume_Å3_per_atom": 30.19, "magnetic_order": "none", "dimensions_of_bonding": 3, "is_polar": false, "nearest_neighbours_Å": {"Y–S": 2.79, "Y–Se": 2.87, "Cs–S": 3.47}, "neighbours": {"Cs": "3 S at 3.47 Å and 3 Se at 3.54 Å [distorted CsS₃Se₃ trigonal prism]", "Y1": "6 S at 2.79 Å [YS₆ octahedron, angles 84 to 96°]", "Y2": "6 Se at 2.87 Å [YSe₆ octahedron]", "Se": "3 Y at 2.87 Å and 3 Cs at 3.54 Å", "S": "3 Y at 2.79 Å and 3 Cs at 3.47 Å"}, "lowest_mixture_of_other_formulas": [{"formula": "CsYS2", "space_group": "P6_3/mmc", "share_of_atoms": 0.5, "formation_energy_eV_per_atom": -2.181, "structure_is_by_analogy": true}, {"formula": "CsYSe2", "space_group": "R-3m", "share_of_atoms": 0.5, "formation_energy_eV_per_atom": -2.045, "structure_is_by_analogy": true}], "energy_above_that_mixture_meV_per_atom": 4}, "notes_on_the_results": {"notes": ["Through its 6 S, Y1 shares edges with 6 Y. Through its 6 Se, Y2 shares edges with 6 Y. That count leaves out Cs.", "The formation energy is relative to bcc Cs, hcp Y (ferromagnetic in r²SCAN+rVV10, unlike the real metal; the moments lower that metal by about 40 meV per Y atom), trigonal Se and orthorhombic S₈.", "No moments survive from a start with parallel spins.", "The band gap is indirect, from Γ to M. The least direct gap lies at M."], "on_the_method": {"known_error": "On compounds with a large volume per atom in our tests, it missed measured formation enthalpies by 0.06 eV per atom and volumes by 1.7% on average. Its competing phases and elements may have used any of our builds. Put on one zero, their energies agreed within 0.13 meV per atom in nine of ten, but about one magnetic run in fifty ended in another state."}}, "run_times": {"relaxation_and_ground_state": ["The learned potential PET-MAD, first guess at the structure, which DFT may not use (8 atoms): 12 s on 4 vCPUs (AMD EPYC).", "r²SCAN+rVV10 single point, 2 runs (8 atoms): 12 s (225 k-points) and 15 s (72 k-points, spin-polarised) on 4 vCPUs (Intel Xeon).", "r²SCAN+rVV10 relaxation (8 atoms, 72 k-points, 5 steps): 15 s on 4 vCPUs (Intel Xeon).", "r²SCAN+rVV10 single point with band energies, 2 runs (8 atoms, 72 k-points): 9 s (bands at 11 k-points) and 18 s (bands at 59 k-points) on 4 vCPUs (Intel Xeon).", "Together these used 5.4 vCPU-minutes."]}}